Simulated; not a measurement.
{"formula": "KNaTiBr6", "space_group": "P312", "property": "Bader charges", "method": {"name": "r²SCAN+rVV10, with Bader's analysis of the density", "program": "our DFT code", "known_error": "In our tests on over 100 crystals, our DFT code's and VASP's mean charges of an element differed by 0.01 e in the median, and by about 0.3 e at most, in perchlorates, where our DFT code's match a calculation with all the electrons."}, "notes": ["A Bader charge is not an oxidation state: in a salt it's usually smaller, and in an alloy it also counts how the atoms share the space.", "Our own script averages the atoms' charges, and gives any maximum of the density on a bond between two like atoms of a non-metal or metalloid to those atoms.", "The remaining notes are on the crystal's structure and ground state.", "The gap of a halide in r²SCAN+rVV10 is typically 25 to 35% too narrow, by our tests."], "structure": {"cell": {"a": 7.142, "c": 6.602}, "sites": [["K", "1a", 0, 0, 0], ["Na", "1d", "1/3", "2/3", 0.5], ["Ti", "1f", "2/3", "1/3", 0.5], ["Br", "6l", 0.3889, 0.0398, 0.7229]], "relaxed_in": "r²SCAN+rVV10", "starting_structure": "a calculated one from the Alexandria database"}, "values": {"mean_charges_e": {"K": 0.86, "Na": 0.87, "Ti": 1.97, "Br": -0.62}, "mean_basin_volumes_Å3": {"K": 22.1, "Na": 9.3, "Ti": 9.2, "Br": 40.6}}, "ground_state": {"method": "r²SCAN+rVV10", "program": "our DFT code", "energy_above_hull_meV_per_atom": 50, "magnetic_order": "none"}, "notes_on_the_results": {"notes": ["The basins leave out 3% of the cell, where the density is under 0.001 electrons per bohr³."]}, "run_times": {"this_property": ["Our DFT code, r²SCAN+rVV10 single point with Bader charges (9 atoms, 150 k-points): 21 s on 4 vCPUs (Intel Xeon)."]}}